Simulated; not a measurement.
{"formula": "K4GeBr6", "space_group": "P4/mnc", "property": "effective masses", "method": {"name": "r²SCAN+rVV10 without spin–orbit coupling or phonons, as the bare bands' conductivity masses, averaged over each edge's carriers at 300 K", "program": "The DFT code and BoltzTraP2 26.3.1"}, "notes": ["A carrier's mass is the harmonic mean over directions.", "The distance to the next band is the least at one k-point, among the states within 0.1 eV of the edge.", "Spin–orbit coupling splits a degenerate valence top, and can make the holes' density-of-states mass lighter.", "Coordinates of k are in the reciprocal axes of the conventional cell.", "The remaining notes are on the crystal's structure and ground state.", "The gap of a halide in r²SCAN+rVV10 is typically 25 to 35% too narrow, by our tests."], "caution": "Some of these results are doubtful; see the notes after them.", "structure": {"cell": {"a": 8.699, "c": 9.18}, "sites": [["K", "8g", 0.1614, 0.6614, 0.25], ["Ge", "2a", 0, 0, 0], ["Br", "4e", 0, 0, 0.3002], ["Br", "8h", 0.1115, 0.3111, 0]], "relaxed_in": "r²SCAN+rVV10", "starting_structure": "a calculated one from the Alexandria database"}, "values": {"electron_mass_mₑ": 3.3, "electron_masses_by_direction_mₑ": {"in the ab plane": 4.4, "along c": 2.2}, "electron_density_of_states_mass_mₑ": 8.4, "effective_density_of_conduction_states_at_300_K_per_cm3": 6.1e+20, "conduction_bottom_at": "near k = (0.27, 0, 0)", "distance_to_the_next_conduction_band_eV": 0.0, "hole_mass_mₑ": 0.94, "hole_masses_by_direction_mₑ": {"in the ab plane": 20, "along c": 0.32}, "hole_density_of_states_mass_mₑ": 5.3, "effective_density_of_valence_states_at_300_K_per_cm3": 3.1e+20, "valence_top_at": "A", "distance_to_the_next_valence_band_eV": 0.0}, "ground_state": {"method": "r²SCAN+rVV10", "program": "dft", "energy_above_hull_meV_per_atom": 24, "magnetic_order": "none"}, "notes_on_the_results": {"notes": ["Two bands meet at the valence top, to within 5 meV.", "With spin–orbit coupling the conduction bottom is at Γ, so the electrons' masses may differ from these."], "on_the_method": {"known_error": "We have no test on bands as narrow as its electrons', whose masses depend strongly on the functional, and whose real carriers often hop as small polarons, while in our tests the holes' masses of nine semiconductors were 13% off HSE06's."}}, "run_times": {"this_property": ["r²SCAN+rVV10 single point with band energies, 6 runs (22 atoms, 3×3×3 k-mesh): from 5 s (bands at 18 k-points) to 75 s (bands at 320 k-points) on 16 vCPUs, summing to 4.3 min.", "r²SCAN+rVV10 single point with band energies (22 atoms, 3×3×3 k-mesh, bands at 2 k-points): 32 s on 4 vCPUs (Intel Xeon).", "BoltzTraP2, band interpolation and Boltzmann transport (22 atoms, 8 bands, 608 irreducible k-points): 19 s on 4 vCPUs (AMD EPYC).", "Together these used 73 vCPU-minutes."]}}